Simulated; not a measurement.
{"formula": "YScCo2Ga", "space_group": "Imm2", "property": "orbital make-up of the electronic states", "method": {"name": "r²SCAN, with Löwdin's projections of the states", "program": "our DFT code", "known_error": "In our tests on 61 crystals, our DFT code and VASP agreed within 0.05 eV on a centre and 1 point on a share nine times in ten, but another choice of orbitals often changes a share by 10 to 60% of itself, and typically moves a centre by 0.1 eV, or by 0.3 for an early metal's d and 0.7 for a metal's p."}, "notes": ["Our DFT code projects the states on free atoms' orbitals, made orthogonal by Löwdin's method, and our own script averages over energy, so counts and shares are approximate.", "A shell's centre is the mean energy of the middle 80% of its filled states, over all its element's atoms, and its marks are the means around their 10% and 90% points. Its count includes its share of the bonds, so a formally empty shell has one too.", "Energies are from the Fermi level, and states are counted down to −12 eV, or −17 for Y 4d, Sc 3d, Ga 4s and Ga 4p. A shell may have gaps between its marks, so its centre is a mean and needn't be a level. Weight in a distant band can pull a mark far out, and the centre too.", "Densities of states are of both spins, and are converged to about 5%, except beside narrow peaks and in dips. Those at the Fermi level are averaged over about 0.1 eV, so beside a steep edge they take in its tail.", "The rest of the states lies in shells that aren't named, such as most elements' outer s, or in no orbital, as between the atoms. Most metals' empty p shells aren't projected on, so their neighbours' counts and shares take in part of that weight.", "The d shells of Y and Sc are wide enough to take in part of the neighbours' states, so their weight in the filled states and at the Fermi level can be too high.", "The remaining notes are on the crystal's structure and ground state.", "r²SCAN puts the magnetic metals Cr, Fe and Co too low in energy beside many of their compounds, so one that has been made can seem unstable, most of all where that element is among its competing phases.", "r²SCAN can give a metal moments that are too large, or that the real one lacks, and can choose the wrong order."], "structure": {"cell": {"a": 4.078, "b": 5.2, "c": 8.08}, "sites": [["Y", "2a", 0, 0, 0], ["Sc", "2a", 0, 0, 0.4105], ["Co", "4d", 0, 0.2827, 0.7079], ["Ga", "2b", 0, 0.5, 0.2043]], "relaxed_in": "r²SCAN", "starting_structure": "a calculated one from the Open Quantum Materials Database"}, "values": {"filled_shells": {"Y 4d": {"electrons_per_atom": 2.3, "centre_eV": -2.24, "lower_mark_eV": -5.2, "upper_mark_eV": -0.4}, "Sc 3d": {"electrons_per_atom": 1.8, "centre_eV": -1.74, "lower_mark_eV": -4.2, "upper_mark_eV": -0.3}, "Co 3d": {"electrons_per_atom": 7.9, "centre_eV": -1.88, "lower_mark_eV": -3.2, "upper_mark_eV": -0.7}, "Ga 4s": {"electrons_per_atom": 1.2, "centre_eV": -6.93, "lower_mark_eV": -8.0, "upper_mark_eV": -3.0}, "Ga 4p": {"electrons_per_atom": 2.6, "centre_eV": -2.69, "lower_mark_eV": -4.6, "upper_mark_eV": -0.6}}, "states_at_the_fermi_level_per_eV_per_atom": 0.71, "mean_states_per_eV_per_atom_in_ranges_from_the_fermi_level": {"−1.5 to 0 eV": 1.1, "−0.3 to 0 eV": 0.75, "0 to 0.3 eV": 0.62, "0 to 1.5 eV": 0.87}, "shares_at_the_fermi_level_percent": {"Co 3d": 40, "Sc 3d": 18, "Ga 4p": 16, "Y 4d": 15, "Ga 4s": 1, "the rest": 11}, "states_at_the_fermi_level_per_eV_per_atom_of_its_element": {"Y 4d": 0.52, "Sc 3d": 0.63, "Co 3d": 0.71, "Ga 4s": 0.028, "Ga 4p": 0.58}}, "ground_state": {"method": "r²SCAN", "program": "our DFT code", "energy_above_hull_meV_per_atom": 137, "magnetic_order": "antiferromagnetic"}, "notes_on_the_results": {"notes": ["Within 1.5 eV of the Fermi level the density of states, per eV and atom and averaged over about 0.1 eV, is highest (2.05) at the lower end of that range. Within 1.5 eV of the Fermi level it is lowest (0.57) at +0.25 eV."]}, "run_times": {"this_property": ["Our DFT code, r²SCAN single point with density of states (10 atoms, 294 k-points, 1,690-point k-mesh for the density of states, spin-polarised): 98 s on 16 vCPUs (AMD EPYC)."]}}